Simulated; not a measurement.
{"formula": "La3Ce2NpN6", "space_group": "C2/m", "property": "magnetic ground state among collinear orders", "method": {"name": "r²SCAN", "program": "dft", "known_error": "On compounds of Ce, Yb and the actinides in our tests, it told rightly whether a magnet has a net moment or is an antiferromagnet in 29 of 41, and gave moments to 30 of 43 that have no magnetic order."}, "notes": ["The moments are spins alone, and a site's is that within a sphere whose radius is about 0.4 of its atom's shortest bond.", "A label such as N1 counts that element's sites, in the structure's order.", "The values with spin–orbit coupling rest on a further run, with no atom moved and the spins started along c. All the others leave it out. A small change in an actinide's spin doesn't show that the coupling matters little.", "r²SCAN leaves the 4f electron of trivalent Ce at the Fermi level, which can make an insulator a metal. A partly filled 4f shell has several states in r²SCAN, and a calculation can end in one that is up to 0.1 eV per atom above the lowest.", "A partly filled 5f shell has several states in r²SCAN, and a calculation can end in one that is up to 0.1 eV per atom above the lowest, with another gap and another ranking of the magnetic orders. In our tests, r²SCAN's volumes for metals with moments on uranium, plutonium or americium ran from 6% too small to 15% too large.", "The moments on neptunium are the spins alone, without the orbital moment, which opposes the spin and is usually as large or larger. The real moments on neptunium, and their order, may be quite different, and in many such metals they vanish.", "DFT can miss strong correlation in the 5f bands of neptunium, so the real states at the Fermi level may be quite different.", "r²SCAN can give a metal moments that are too large, or that the real one lacks, and can choose the wrong order.", "The moment on Ce is the spin alone, without the orbital moment, which opposes the spin and is usually larger."], "caution": "Some of these results are doubtful; see the notes after them.", "structure": {"cell": {"a": 6.292, "b": 10.891, "c": 6.334, "beta": 109.34}, "sites": [["La", "2a", 0, 0, 0], ["La", "4g", 0, 0.3325, 0], ["Ce", "4h", 0, 0.1666, 0.5], ["Np", "2d", 0, 0.5, 0.5], ["N", "4i", 0.2537, 0, 0.7288], ["N", "8j", 0.236, 0.3389, 0.7249]], "relaxed_in": "r²SCAN", "starting_structure": "a calculated one from the Alexandria database"}, "values": {"magnetic_order": "antiferromagnetic", "kind_of_order_is_decided_in_this_method": true, "net_moment_μB_per_formula_unit": 0.0, "site_moments_μB": {"Ce": [0.54, -0.54], "Np": [2.71, -2.71], "N1": [0.05, -0.05], "N2": [0.06, -0.06]}, "with_spin_orbit": {"sizes_of_spin_moments_μB": {"Ce": 0.51, "Np": 2.52}}, "without_it_on_the_same_k_points": {"sizes_of_spin_moments_μB": {"Ce": 0.54, "Np": 2.71}}, "list_of_orders": [{"order": "the ground state's order (spins opposed in none of the Np–Np pairs at 6.29 Å, all at 6.34 Å and none of the Ce–Np pairs at 3.63 Å)", "energy_meV_per_magnetic_atom": -41}, {"order": "spins opposed in 2/3 of the Np–Np pairs at 6.29 Å, none at 6.34 Å and 1/3 of the Ce–Np pairs at 3.63 Å", "energy_meV_per_magnetic_atom": -26}, {"order": "spins opposed in 2/3 of the Np–Np pairs at 6.29 Å, none at 6.34 Å and 2/3 of the Ce–Np pairs at 3.63 Å", "energy_meV_per_magnetic_atom": -20}, {"order": "Ce opposed to Np (spins opposed in none of the Np–Np pairs at 6.29 Å, none at 6.34 Å and all of the Ce–Np pairs at 3.63 Å)", "energy_meV_per_magnetic_atom": 0}]}, "ground_state": {"method": "r²SCAN", "program": "dft", "energy_above_hull_meV_per_atom": 0}, "notes_on_the_results": {"notes": ["By their coarse meshes of k-points, the list's energies can be several meV off.", "Np spins are parallel out to 6.29 Å, and opposed in all of the Np–Np pairs at 6.33 Å and in all at 7.30 Å. Ce spins are parallel out to 6.29 Å, and opposed in all of the Ce–Ce pairs at 6.33 Å and in none at 7.26 Å. The spins form alternating (001) layers, 6.0 Å apart.", "This is the lowest state found from 14 collinear starts. The list's distances and energies, per Ce or Np atom, are from rougher runs with fewer k-points, on the structure relaxed from parallel spins. With the two compared states relaxed and with the full k-points, this state lies 19.8 meV per Ce or Np atom below the state that parallel spins led to. Some spins of a parallel start turned over by themselves, so there is no relaxed parallel state to compare with. The list leaves out further states, from −5.0 up."]}}